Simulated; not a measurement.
{"formula": "Ba4SnS5", "space_group": "I4", "property": "Raman spectrum", "method": {"name": "harmonic modes at Γ, from force constants by displacements in r²SCAN+rVV10, and Born charges and Raman tensors by perturbation theory in r²SCAN, with Placzek's formula for a powder's areas at 532 nm and 300 K, off resonance", "program": "The DFT code, with our own scripts for the modes, their symmetries and their areas", "known_error": "In our tests on 40 insulators, half of 110 measured Raman lines were met within 1.4%, and nine in ten within 7%; the line of largest area was the one that is measured strongest in 8 of 10 crystals (whose spectra we took from memory), and no efficiency was set against a measured one."}, "notes": ["Strongest means of largest area. Widths aren't calculated, and a narrow line may stand taller.", "A mode whose frequency is imaginary or zero has no Raman strength.", "Only a few kinds of bond are examined in naming a mode's motion, so it may also stretch others.", "A negative frequency is an imaginary one.", "Stability away from Γ wasn't calculated.", "The values leave out spin–orbit coupling.", "The remaining notes are on the crystal's structure and ground state.", "The gap in r²SCAN+rVV10 is typically 20 to 30% too narrow, by our tests."], "caution": "Some of these results are doubtful; see the notes after them.", "values": {"lines_allowed_by_symmetry": 20, "strongest_line_cm-1": 243, "strongest_line_percent_of_area": 35, "strongest_line_efficiency_1e-9_per_cm_per_sr": 500, "total_efficiency_1e-9_per_cm_per_sr": 1400, "lines": [{"frequency_cm-1": -6, "symmetry": "E", "area_percent_of_strongest": null, "kinetic_energy_and_motion": "Sn 65%, S 23%"}, {"frequency_cm-1": 69, "symmetry": "A", "area_percent_of_strongest": 49, "kinetic_energy_and_motion": "Sn 52%, Ba 31%, S 17%"}, {"frequency_cm-1": 73, "symmetry": "B", "area_percent_of_strongest": "<1", "kinetic_energy_and_motion": "Ba 91%"}, {"frequency_cm-1": 74, "symmetry": "E", "area_percent_of_strongest": 6, "kinetic_energy_and_motion": "Ba 87%"}, {"frequency_cm-1": 84, "symmetry": "A", "area_percent_of_strongest": 2, "kinetic_energy_and_motion": "Ba 93%"}, {"frequency_cm-1": 84, "symmetry": "B", "area_percent_of_strongest": "<1", "kinetic_energy_and_motion": "Ba 97%"}, {"frequency_cm-1": 100, "symmetry": "E", "area_percent_of_strongest": "<1", "kinetic_energy_and_motion": "Ba 89%"}, {"frequency_cm-1": 107, "symmetry": "B", "area_percent_of_strongest": 5, "kinetic_energy_and_motion": "Ba 92%"}, {"frequency_cm-1": 108, "symmetry": "A", "area_percent_of_strongest": 3, "kinetic_energy_and_motion": "Ba 88%"}, {"frequency_cm-1": 117, "symmetry": "E", "area_percent_of_strongest": "<1", "kinetic_energy_and_motion": "S 62%, Ba 25%"}, {"frequency_cm-1": 152, "symmetry": "B", "area_percent_of_strongest": 2, "kinetic_energy_and_motion": "S 92%"}, {"frequency_cm-1": 168, "symmetry": "A", "area_percent_of_strongest": 41, "kinetic_energy_and_motion": "S 90%"}, {"frequency_cm-1": 172, "symmetry": "A", "area_percent_of_strongest": 16, "kinetic_energy_and_motion": "S 89%"}, {"frequency_cm-1": 173, "symmetry": "E", "area_percent_of_strongest": 10, "kinetic_energy_and_motion": "S 89%"}, {"frequency_cm-1": 180, "symmetry": "B", "area_percent_of_strongest": "<1", "kinetic_energy_and_motion": "S 90%"}, {"frequency_cm-1": 190, "symmetry": "A", "area_percent_of_strongest": 5, "kinetic_energy_and_motion": "S 95%"}, {"frequency_cm-1": 192, "symmetry": "E", "area_percent_of_strongest": 7, "kinetic_energy_and_motion": "S 92%"}, {"frequency_cm-1": 210, "symmetry": "B", "area_percent_of_strongest": 18, "kinetic_energy_and_motion": "S 98%"}, {"frequency_cm-1": 210, "symmetry": "E", "area_percent_of_strongest": 21, "kinetic_energy_and_motion": "S 96%"}, {"frequency_cm-1": 243, "symmetry": "A", "area_percent_of_strongest": 100, "kinetic_energy_and_motion": "S 78%, Sn 22%; stretches Sn–S"}], "optical_modes_by_where_symmetry_allows_them": {"Raman": "6B", "Raman and infrared": "7A + 7E"}, "mean_electronic_permittivity": 5.29}, "structure": {"cell": {"a": 9.921, "c": 6.36}, "sites": [["Ba", "8c", 0.1002, 0.2979, 0], ["Sn", "2a", 0, 0, 0.4881], ["S", "2a", 0, 0, 0.0888], ["S", "8c", 0.0968, 0.2942, 0.499]], "relaxed_in": "r²SCAN+rVV10", "starting_structure": "a calculated one from the Alexandria database"}, "ground_state": {"method": "r²SCAN+rVV10", "program": "dft", "energy_above_hull_meV_per_atom": 41, "magnetic_order": "none"}, "notes_on_the_results": {"notes": ["In the vibration at 243 cm⁻¹, with the largest move of an atom taken as 0.1 Å, the first-order changes of length include +0.13 Å for Sn–S (2.54 Å long) and −0.02 to 0.00 Å for Ba–S (3.14 to 3.21 Å long, and changing most at 3.21).", "For the three strongest lines, the sites with at least 15% of the kinetic energy are: S1 (69%) and Sn (22%) in the A line at 243 cm⁻¹; Sn (52%), Ba (31%) and S1 (17%) in the A line at 69 cm⁻¹; S2 (85%) in the A line at 168 cm⁻¹. An element's sites are numbered in the structure's order.", "With a least direct gap of only 2.41 eV in r²SCAN+rVV10, the Raman strengths are rough, and in our test a gap of 1.2 eV gave ZnO the wrong strongest line. They grow fast as a gap narrows, so any error in the gap shows in them, and a laser of 2.33 eV that is near the real gap, or above it, gives other strengths, by resonance.", "The lowest frequency is too near zero to tell whether the crystal would distort, since for such a vibration a real one under 20 cm⁻¹ can't be told from an imaginary one.", "Polar modes are given at their transverse frequencies, with only the Raman area that is scattered within about 15 cm⁻¹ of those. Their longitudinal and oblique waves scatter at other frequencies, up to 285 cm⁻¹, and are left out of the lines, the total and the shares."]}, "run_times": {"this_property": ["r²SCAN+rVV10 finite-difference Γ-point phonons with their ground state (10 atoms, 45 k-points): 38 s on 16 vCPUs (AMD EPYC).", "r²SCAN DFPT permittivity and Born charges with their ground state (10 atoms, 45 k-points, 6×6×6 k-mesh for the density and further k-points of its own for the field's response): 43 s on 16 vCPUs (AMD EPYC).", "r²SCAN DFPT Raman tensors and χ⁽²⁾ with their ground state (10 atoms, 4×4×4 k-mesh, 6×6×6 k-mesh for the density and further k-points of its own for the field's response): 85 s on 16 vCPUs (AMD EPYC).", "Together these used 44 vCPU-minutes."]}}